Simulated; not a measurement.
{"material": "amorphous Zn₅₀In₄₀Sn₁₀ oxide", "nominal_atomic_percent": {"In": 17.39, "O": 56.52, "Sn": 4.35, "Zn": 21.74}, "how_its_cells_were_made": "The learned potential PET-MAD-S 1.6 cooled 6 melts of about 100 atoms (starting temperature 2800 to 3200 K) at 61 to 200 K/ps, with its pressure corrected to DFT's, to 45% of their starting temperature, and then to 300 K in a few ps. VASP, in r²SCAN+rVV10 without spin, then relaxed each glass's atoms and volume at 0 K. Springs kept the hot anions from pairing. So fast a quench leaves more disorder than a real glass has, and the composition may really crystallise or unmix.", "cell": "Number 2 of 6. One cell's values scatter about the glass's.", "atoms_in_the_cell": {"In": 16, "O": 55, "Sn": 5, "Zn": 21}, "structure": {"method": "A learned potential's quench, last relaxed in r²SCAN+rVV10 by our DFT code.", "cubic_cell_side_angstrom": 10.663, "positions_angstrom": {"In": [[7.73, 6.84, 7.4], [2.4, 6.61, 3.87], [2.48, 4.58, 6.48], [7.84, 7.63, 2.28], [4.8, 6.74, 6.15], [10.58, 9.34, 7.12], [0.97, 1.83, 1.78], [5.05, 1.85, 6.12], [5.68, 7.96, 10.45], [8.02, 1.08, 7.68], [3.03, 9.27, 0.97], [6.14, 10.44, 1.96], [0.78, 9.74, 3.67], [9.29, 4.77, 2.02], [8.88, 1.74, 4.67], [9.87, 4.19, 7.44]], "O": [[3.53, 6.08, 7.7], [10.02, 8.44, 0.29], [1.01, 5.7, 5.16], [1.93, 9.58, 9.88], [3.79, 7.95, 4.78], [9.43, 6.47, 3.23], [1.07, 2.76, 10.51], [1.21, 3.85, 7.97], [0.27, 3.68, 2.5], [3.9, 5.29, 4.85], [5.04, 10.0, 10.59], [8.01, 3.75, 3.73], [1.73, 8.06, 2.6], [9.16, 8.01, 6.25], [8.8, 0.05, 6.0], [1.24, 0.64, 7.42], [6.18, 5.32, 6.98], [4.06, 3.34, 7.27], [0.22, 1.09, 3.96], [1.81, 10.61, 2.05], [9.59, 9.06, 3.08], [9.3, 2.53, 8.61], [6.36, 8.11, 6.27], [8.03, 3.45, 0.93], [0.36, 5.82, 0.69], [1.23, 9.01, 5.55], [8.86, 5.58, 8.83], [6.85, 8.95, 3.63], [6.15, 3.23, 9.31], [3.43, 0.62, 5.31], [2.31, 3.17, 4.89], [10.26, 2.91, 5.78], [4.3, 9.84, 2.64], [3.7, 8.99, 7.68], [0.61, 7.44, 8.42], [3.5, 4.53, 10.16], [8.37, 6.25, 0.7], [3.6, 7.46, 10.63], [7.6, 9.33, 1.01], [7.48, 0.79, 9.75], [5.83, 0.57, 7.68], [5.71, 7.24, 1.81], [5.7, 1.66, 1.18], [7.7, 1.09, 2.96], [2.98, 2.34, 2.31], [9.61, 10.24, 8.7], [5.23, 2.45, 4.06], [2.83, 5.25, 2.29], [7.21, 2.36, 6.12], [3.61, 1.42, 9.34], [5.87, 5.92, 9.85], [7.04, 8.34, 8.86], [8.75, 5.37, 6.13], [5.38, 4.39, 2.24], [9.99, 0.83, 0.76]], "Sn": [[5.52, 1.31, 9.82], [10.08, 6.77, 9.9], [4.9, 4.66, 8.6], [3.78, 3.78, 3.41], [6.66, 2.88, 2.47]], "Zn": [[8.21, 9.57, 9.86], [8.8, 2.07, 10.48], [8.98, 10.51, 2.03], [3.45, 0.78, 3.33], [2.63, 3.03, 9.35], [4.45, 5.67, 0.97], [7.3, 4.22, 5.58], [0.19, 10.11, 10.31], [5.07, 8.18, 3.4], [1.41, 1.53, 5.64], [2.82, 10.59, 8.47], [1.78, 4.53, 0.74], [0.01, 7.52, 1.95], [7.9, 9.15, 5.21], [0.52, 3.88, 4.36], [9.92, 6.61, 5.12], [7.4, 4.8, 10.26], [2.58, 7.63, 8.89], [5.66, 9.31, 7.68], [0.49, 1.91, 8.69], [3.11, 9.46, 5.87]]}}, "density": {"method": "The volume that VASP's r²SCAN+rVV10 gave after the learned potential's quench.", "known_error": "It was 4% from the measured density (root mean square) in 45 oxide glasses and dense films.", "g_per_cm3": 6.41}, "thermal_conductivity": {"method": "Calculated by the harmonic theory of Allen and Feldman, in r²SCAN+rVV10 without spin, by our plane-wave PAW DFT code. That relaxed the cell's atoms again at its volume, to 0.003 eV/Å, and found its force constants by perturbation theory, at 500 eV and Γ. They were interpolated to 4×4×4 wavevectors, with the long-ranged forces of the Born charges. A mode's diffusivity sums its couplings to the others by the heat flux, and we gave that sum's delta function a Gaussian's standard deviation of 1 meV, which is four spacings of the lower half of the modes. The modes have Bose–Einstein statistics, and the structure is frozen at every temperature. Anharmonicity, the long free paths of sound waves, any electrons' heat and a film's interfaces are left out.", "known_error": "It usually reads low, and it failed its check on films. For about 55 bulk oxide glasses at room temperature, it gave a median 0.8 of the measured value, and 0.65 to 1.1 for eight in ten. About a quarter of those were measured as diffusivities, which we multiplied by our own heat capacities. For 19 oxide and nitride films the median was 0.8 too, but that range was 0.5 to 1.6, and it predicted the changes between one laboratory's films no better than assuming none. In–Zn and In–Ga–Zn oxides read 0.45 to 0.75, and no oxide of Hf or Zr could be checked. Other temperatures are nearly unchecked, and the cold values can be much lower still, as Si₃N₄'s was at 100 K.", "cautions": ["Some of these results are doubtful; see the notes after them."], "at_300_k_w_per_m_k": 0.802, "along_x_y_and_z_at_300_k_w_per_m_k": [0.796, 0.794, 0.817], "by_temperature_w_per_m_k": {"100 K": 0.463, "150 K": 0.602, "200 K": 0.696, "250 K": 0.759, "300 K": 0.802, "400 K": 0.854, "500 K": 0.882, "600 K": 0.898}, "notes_on_the_results": {"cautions": ["In this cell, the Bragg reflections are near or over our limit for a glass, so there may be some crystalline order."]}}, "dielectric_response": {"method": "Perturbation theory in r²SCAN+rVV10 by our DFT code, on a shifted 2×2×2 mesh, with the ions' part from the harmonic modes at Γ. One soft mode can dominate that part in a cell.", "known_error": "These weren't themselves checked against measurements. In 356 oxide cells both constants were a median 2% above those of a method in VASP, whose static constant erred by about 25% against measured oxides. That one was 1.6 to 1.8 times too high for five of nine films with much La or Zr, and only 0.4 to 0.6 of the four highest measured constants, those of Nb₂O₅, SrTa₂O₆, LaLuO₃ and a bismuth borate.", "electronic_dielectric_constant": 4.45, "static_dielectric_constant": 15.9, "mean_born_charges_e": {"In": 3.22, "O": -2.12, "Sn": 3.93, "Zn": 2.18}}, "notes_on_the_results": {"remarks": ["2 of the 6 melts showed Bragg peaks at first, and ended amorphous only when cooled again, faster."]}, "run_times": ["r²SCAN+rVV10 relaxation, perturbation theory with a field and Allen–Feldman sums in our DFT code (97 atoms): 663 s on 16 vCPUs (AMD EPYC)."]}